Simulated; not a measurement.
{"property": "adsorption energy", "adsorbate": "acetone", "adsorbate_name": "acetone", "adsorbate_formula": "C3H6O", "surface": "bare NiSi(010), in the setting Pnma, whose b is the shortest axis", "series": ["Adsorption of acetone on bare silicides and aluminides, changing the compound"], "definition": "The energy of the slab with one adsorbate, less those of the relaxed clean slab and the free adsorbate, so that a negative one means binding. It has no zero-point, thermal or spin–orbit term.", "method": "Plane-wave PAW DFT, with a dipole correction and Gaussian smearing of 0.2 eV, extrapolated to none. r²SCAN+rVV10 relaxed the slabs at a cutoff of 570 eV with a shifted 2×2 mesh, and their energies are single points with a shifted 3×3 mesh. rev-vdW-DF2 and vdW-DF2 each relaxed the lowest structure and its references again, with no search of its own (so a looser form may be lower in it) and with the slab scaled to its own lattice, at 510 eV (570 for vdW-DF2). The free adsorbate is in a box, at Γ with 0.01 eV of smearing, relaxed from a conformer that the learned potential OrbMol chose. The DFT code's cutoffs are the middle of a smooth edge, and its single points have its search for lower electronic states. The slab's runs have no spin.", "slab": "The slab was cut from the bulk crystal, with 5 atomic layers. The lowest 2 are held at the bulk's places. Its cell has 40 Ni and 40 Si, and one adsorbate on one side, which is 0.89 per nm².", "search": "The learned potential PET-MAD with D3 and another learned potential proposed poses from 240 starts and 48 further moves. DFT took a few steps in 8 trials, and went on to relax 4. The search was for the whole molecule, and didn't look for its reactions, whose products may lie much lower. Starts were put in contact, so a barrier may lie between the gas and a structure here.", "known_errors": "This sort of face wasn't checked against measurements. On others r²SCAN+rVV10 mostly bound small adsorbates too strongly, with mean errors of 23% for atoms, radicals and CO on bare metals, 31% for other molecules there and 41% on bare conducting compounds. Against the RPA on its own structures, on Cu, Ru, Mo and TiN, r²SCAN+rVV10 bound molecules more strongly by 0.42 eV on average (44%, in 38 cases), and atoms and radicals by 0.45 eV (12%, in 17). rev-vdW-DF2 did so by 21% and 13%. In 70 random cases, two searches that were at least as thorough as this one differed by over 0.05 eV in five (by up to 1.2 eV, or about 50%), and in a sixth only one of them found a minimum with the molecule whole. So a lower structure is missed in a few per cent or more. In 25 cases, 1.3 to 2 times the area moved the energy by 0.02 eV on average (1%), and 0.19 at most. On ten metallic faces two more held layers moved CO's and O's energies by 0.06 eV on average (2%), and by 0.13 at most.", "notes": ["This five-layer slab takes a (1×2) distortion of up to 0.5 Å, which is calculated and not a measured one, and an adsorbate can change it.", "The energies here count from a higher, metastable form."], "adsorption_energy_eV": {"r²SCAN+rVV10": -2.41, "rev-vdW-DF2": -2.09, "vdW-DF2": -1.55}, "agreement": "The 3 functionals agree on the sign. They span 0.86 eV, or 36% of r²SCAN+rVV10's value.", "log10_of_the_desorption_rate_per_s": {"about": "Only an estimate, which takes the binding energy for the barrier. Its prefactor of 1e16 per second is assumed, and could be off by two or three powers of ten. Each 0.1 eV of error in the energy is about another, and r²SCAN+rVV10 mostly binds too strongly, so the true rate is probably higher, and may lie outside the range. A reaction may come first.", "150 °C": {"r²SCAN+rVV10": -13, "range_over_the_functionals": [-13, -2]}, "300 °C": {"r²SCAN+rVV10": -5, "range_over_the_functionals": [-5, 2]}}, "in_r²SCAN+rVV10": {"geometry": {"about": "A bond here is a distance within 0.4 Å of the sum of two covalent radii, or 0.3 Å with H.", "binding": "Its O is bonded to 1 Si of the surface; 1 of its C is bonded to 1 Si of the surface.", "bonds_to_the_surface": {"adsorbate O (which had bonds to 1 C) to surface Si": {"ang": [1.66], "bond_index_ICOBI": [0.76]}, "adsorbate C (which had bonds to 2 C and 1 O) to surface Si": {"ang": [2.0], "bond_index_ICOBI": [0.77]}}, "height_of_its_lowest_O_over_the_outermost_Ni_and_Si_ang": 1.55, "its_most_changed_bonds_free_and_adsorbed_ang": {"C–O": [[1.21, 1.454]], "C–C": [[1.509, 1.521], [1.509, 1.52]]}, "angles_free_and_adsorbed_deg": {"at its bonded C": [[116.2, 121.9, 121.9], [105.8, 107.3, 110.9]]}, "largest_move_in_the_slab_but_for_H_ang": {"Si": 0.29}, "shortest_distance_to_its_periodic_images_ang": 7.27}, "parts_of_the_energy_eV": {"straining_the_slab": 0.29, "straining_the_adsorbate": 2.91, "joining_the_two_in_those_shapes": -5.61}, "rVV10's_term_within_the_whole_eV": -0.37, "bader_charges_e": {"net_on_the_adsorbate's_atoms": -1.43, "at_its_closest_bonds_before_and_after": {"adsorbate O (which had bonds to 1 C)": [-1.19, -1.38], "adsorbate C (which had bonds to 2 C and 1 O)": [1.08, -0.11], "surface Si": [0.27, 1.12]}}, "dipole_of_the_free_adsorbate_debye": 3.07, "work_function_clean_and_covered_eV": [4.81, 4.53], "other_relaxed_structures": [{"binding": "Its O is bonded to 1 Si of the surface; 1 of its C is bonded to 1 Ni of the surface.", "closest_bonds": ["adsorbate O (which had bonds to 1 C) to surface Si, 1.66 Å", "adsorbate C (which had bonds to 2 C and 1 O) to surface Ni, 2.05 Å"], "energy_from_the_same_zero_eV": -1.57}], "structure": {"about": "In Å, from the slab's nearest atom, with z along the outward normal.", "cell_ang": [[10.179, 0.0, 0.0], [0.0, 11.095, 0.0], [0.0, 0.0, 28.0]], "adsorbate": ["C -2.37 -0.78 2.45", "C -1.36 -1.65 1.71", "C -0.86 -2.78 2.59", "O -0.20 -0.82 1.42", "H -3.25 -1.36 2.74", "H -1.90 -0.38 3.36", "H -2.69 0.07 1.84", "H -0.41 -2.36 3.50", "H -0.10 -3.37 2.08", "H -1.68 -3.45 2.87"], "nearest_atoms_of_the_slab": ["Si 0.00 0.00 0.00", "Si -2.24 -2.42 0.08", "Ni 0.97 -3.97 -0.15", "Ni -1.59 1.60 -0.14", "Si -4.94 0.12 -0.10", "Ni -1.53 -4.75 -0.21", "Ni -1.43 -0.91 -1.60", "Ni -4.06 2.27 -0.21", "Ni 1.10 -1.55 -1.55", "Si -3.04 0.69 -1.58", "Si 0.27 -6.20 -0.12", "Ni 0.98 2.21 -0.21", "Si 2.69 -2.58 -0.15", "Si -0.56 -3.13 -1.57", "Ni -4.00 -3.91 -0.11", "Ni -3.95 -1.51 -1.42"]}}, "as_the_other_functionals_relaxed_it": {"rev-vdW-DF2": {"lattice_longer_by_percent": 0.9, "bond_from_its_O_to_Si_ang": 1.67, "clean_slab's_largest_move_from_r²SCAN+rVV10's_scaled_one_ang": 0.5}, "vdW-DF2": {"lattice_longer_by_percent": 4.0, "bond_from_its_O_to_Si_ang": 1.68, "clean_slab's_largest_move_from_r²SCAN+rVV10's_scaled_one_ang": 0.5}}, "orbital_levels_from_the_vacuum_eV": {"about": "An empty level within 1.2 eV of the vacuum is left out.", "r²SCAN+rVV10": {"free_adsorbate": {"highest_filled": -5.9, "lowest_empty": -1.28}}}, "runs_below": "They are those on the slab with its adsorbate, and any that ran out of memory. The references' had like inputs, and are left out with their warnings. The first steps were stopped after six on purpose, which the DFT code can call a failure.", "run_times": ["relaxations with a learned potential, and not DFT (90 atoms): 48 s on one shared H100.", "search for poses with the learned potential PET-MAD-S 1.6.0 and D3 (90 atoms): 1,014 s on 16 vCPUs (AMD EPYC).", "r²SCAN+rVV10 first steps from several poses in the DFT code, 2 runs (90 atoms): 775 to 781 s each on 8 vCPUs (AMD EPYC).", "r²SCAN+rVV10 relaxation, 4 runs (90 atoms): 80 to 323 s each on 8 vCPUs (AMD EPYC, Intel Xeon).", "run in the DFT code that needed more memory: 394 s on 8 vCPUs (AMD EPYC).", "r²SCAN+rVV10 single point (90 atoms): 771 s on 16 vCPUs (Intel Xeon).", "r²SCAN+rVV10 single point, 2 runs (90 atoms): 376 to 493 s each on 8 vCPUs (AMD EPYC).", "rev-vdW-DF2 relaxation (90 atoms): 214 s on 8 vCPUs (AMD EPYC).", "rev-vdW-DF2 single point (90 atoms): 107 s on 8 vCPUs (AMD EPYC).", "vdW-DF2 relaxation (90 atoms): 345 s on 8 vCPUs (AMD EPYC).", "vdW-DF2 single point (90 atoms): 93 s on 8 vCPUs (AMD EPYC)."]}